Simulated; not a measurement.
{"formula": "Ti4FeIr5", "space_group": "P4/mmm", "property": "plasma frequency and Fermi velocity", "method": {"name": "r²SCAN", "program": "The DFT code and BoltzTraP2 26.3.1", "known_error": "In our tests on 28 metals, its plasma frequencies missed the measured ones by 13% in the median and were mostly too high, most of all in the magnets Fe and FeSn, at 1.7 and 2.6 times the measured."}, "notes": ["BoltzTraP2 interpolated the bands from 891 irreducible k-points. The sums over the Fermi surface are at 300 K, without spin–orbit coupling. The plasma frequency is Drude's, unscreened. All electrons are taken to have one mean free path λ, which isn't calculated. Correlations that make electrons heavier are left out.", "These are the figures of the magnetic order that is given, and can change much with that order.", "The remaining notes are on the crystal's structure and ground state.", "r²SCAN puts the magnetic metals Cr, Fe and Co too low in energy beside many of their compounds, so one that has been made can seem unstable, most of all where that element is among its competing phases.", "r²SCAN can give a metal moments that are too large, or that the real one lacks, and can choose the wrong order."], "caution": "The crystal's structure or ground state is in some doubt; see the notes after the results.", "values": {"plasma_frequency_eV": 4.52, "rms_fermi_velocity_1e5_m_per_s": 3.9, "resistivity_times_mean_free_path_1e-16_ohm_m2": 9.89, "lowest_plasma_frequency_eV": 2.31, "highest_plasma_frequency_eV": 5.29, "resistivity_times_mean_free_path_along_best_axis_1e-16_ohm_m2": 7.36, "resistivity_times_mean_free_path_along_worst_axis_1e-16_ohm_m2": 31.5, "spin_polarisation_of_current_percent": 4}, "structure": {"cell": {"a": 3.184, "c": 14.448}, "sites": [["Ti", "2g", 0, 0, 0.1881], ["Ti", "2g", 0, 0, 0.3971], ["Fe", "1a", 0, 0, 0], ["Ir", "1d", 0.5, 0.5, 0.5], ["Ir", "2h", 0.5, 0.5, 0.0966], ["Ir", "2h", 0.5, 0.5, 0.2972]], "relaxed_in": "r²SCAN", "starting_structure": "a calculated one from the Alexandria database"}, "ground_state": {"method": "r²SCAN", "program": "dft", "energy_above_hull_meV_per_atom": 86, "magnetic_order": "ferromagnetic", "kind_of_order_is_decided_in_this_method": false}, "notes_on_the_results": {"notes": ["The plasma frequency is 5.29 eV in the ab plane and 2.31 along c, with a root mean square of 4.52.", "The resistivity times λ is 7.36 × 10⁻¹⁶ Ω m² in the ab plane and 31.5 along c, with a harmonic mean of 9.89.", "The mean plasma frequency is 3.26 eV for the majority spin and 3.12 eV for the minority spin, which add in squares. In these sums the two spins have 0.32 and 0.43 states per eV and atom, with root-mean-square velocities of 4.30 and 3.58 × 10⁵ m/s. With one relaxation time, the current's spin polarisation is 4%, in favour of the majority spin.", "The remaining notes are on the crystal's structure and ground state.", "The magnetic order is undecided, since the lowest states are too close to rank with confidence."]}, "run_times": {"this_property": ["r²SCAN single point with band energies, 8 runs (10 atoms, 676 k-points, spin-polarised): from 16 s (bands at 63 k-points) to 37 s (bands at 320 k-points) on 16 vCPUs (AMD EPYC), summing to 3.7 min.", "BoltzTraP2, band interpolation and Boltzmann transport, 4 runs (10 atoms): from 6 s (19 bands, 63 irreducible k-points) to 13 s (20 bands, 891 irreducible k-points) on 4 vCPUs (AMD EPYC), summing to 32 s.", "Together these used 62 vCPU-minutes."]}}